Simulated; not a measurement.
{"subject": "Diffusion of Li along the Σ9 (114)[1-10] symmetric tilt boundary of Mo (bcc)", "series": ["Solutes and the host's own atoms diffusing along the Σ9 (114)[1-10] symmetric tilt boundary of Mo (bcc), in which the moving element changes", "Diffusion of Li along grain boundaries of Mo (bcc), in which the boundary changes", "Diffusion of Li along the Σ9 (114)[1-10] symmetric tilt boundary of metals, in which the host changes"], "method": "Plane-wave PAW r²SCAN, at a cutoff of 450 eV, with no spin–orbit coupling, zero-point energy, tunnelling or entropy. The periodic cell has 144 sites and one defect, 8.9 Å from its images. Its size is fixed, as are the atoms at its second boundary, 13.6 Å away. The perfect crystal's cell has 128 sites, and meshes that are about as dense. A learned potential proposed the defect's forms and the hops between them, some of several atoms at once, within about 4.5 Å of the boundary. An optimiser of ours then relaxed on r²SCAN's forces the forms that might be lowest, and the forms and saddles of the lowest routes, aiming at 0.03 eV/Å, on 5 k-points and with a Gaussian smearing of 0.25 eV. Those runs had no spin. It passed by those of the host's hops that the potential, corrected by the case's DFT results, put about 0.3 eV or more under their route's top. Hops in which atoms pass from site to site in a ring round the cell were left out. Each relaxed hop was traced from end to end, in steps that move no atom by more than about 1 Å, so a short one may have no points but its ends and its top. No frequencies were calculated. Each energy is a single point on 24 k-points, with a search for lower electronic states, extrapolated from a smearing of 0.15 eV. There the program solves a few k-points and interpolates to the rest, and the search's trials take a coarser mesh. The other methods are such single points on r²SCAN's deciding structures, on 24 k-points, scaled to their own volume of Mo: PBEsol (300 eV, lengths × 0.9932) and RPBE (300 eV, lengths × 1.008). Lengths, charges and moments are r²SCAN's. A route is a chain of hops that carries Li on without end, at least partly along the named direction, and its migration barrier is its highest point over that defect's lowest form. A guest and its vacancy or extra atom travel together, within about half the cell's width, so routes on which they part are left out. Each activation energy counts from the lowest state in its own cell, so where the boundary binds the mover it can have a higher one than the crystal and still carry more. An activation energy adds the cost of forming that defect from the lowest state of Li in the same cell, with the host's atoms taken from or given to the perfect crystal.", "known_errors": "In random cases without a gap, a second search, twice as hard and on another potential, changed the easiest direction's value by 0.03 eV on average (2% of the mean value), and by over 0.1 eV in 4 of 32, and the other direction's by 0.02 eV on average (1% of the mean value), and by over 0.1 eV in 3 of 32. In tests, mostly of metals' grain boundaries, a new search in a cell of about twice the area changed the easiest direction's value by 0.15 eV on average (8% of the mean value), and by over 0.1 eV in 7 of 12, and the other direction's by 0.13 eV on average (6% of the mean value), and by over 0.1 eV in 3 of 11. One ordered boundary or interface at 0 K isn't a real one, which is more disordered and has many routes.", "lab_check": "This sort missed its lab check, of activation energies in metals. Differences between guests in one metal were off by 0.41 eV, or 148% of their measured size. Differences between metals' self-diffusion were off by 0.50 eV, or 54% of their measured size. Most guests' measurements are of the triple product, which includes segregation, and were compared with the route's top over the guest in the perfect crystal. The median of three of our higher-energy boundaries stood for a polycrystal. Each was taken in its easiest direction, though a real polycrystal needs the harder ones too.", "clean_boundary": {"method": "r²SCAN", "crystal": "bcc", "sigma": 9, "disorientation_deg": 38.94, "energy_J_m2": 2.092, "excess_volume_A": 0.28, "work_of_separation_J_m2": 4.62, "roomiest_hole_radius_A": 2.16, "roomiest_hole_radius_in_the_bulk_A": 1.76, "repeat_in_coincidence_cells": 1, "found_by": "A search of 4,079 trials on interatomic potentials, ranked by the learned PET-MAD, varied the grains' slide, the boundary's number of atoms and its repeat, at the crystal's composition. r²SCAN relaxed the lowest candidates, and this is the lowest of those that ended soundly, or the simplest that ties with it."}, "in_the_perfect_crystal": [{"defect": "Li on a site", "searched": {"PET-MAD": {"starts": 5, "forms": 1}, "r²SCAN": {"forms": 1}}, "forms": [{"form": "A", "Li": {"neighbours_A": {"Mo": [2.74, 2.74, 2.75, 2.75, 2.75, 2.75, 2.75, 2.75, 3.11, 3.11, 3.11, 3.11, 3.11, 3.11]}, "next_atom_beyond_those_A": 4.45, "Voronoi_volume_A3": 15.7, "from_the_nearest_Mo_site_A": 0.0, "Bader_charge_e": 0.83}, "over_the_lowest_form_eV": {"r²SCAN": 0.0}}], "lowest_form_over_the_lowest_state_of_Li_here_eV": {"r²SCAN": 0.0, "PBEsol": 0.0, "RPBE": 0.0}}, {"defect": "Li in place of Mo, with one Mo vacancy", "searched": {"PET-MAD": {"starts": 25, "forms": 7, "paths": 17}, "r²SCAN": {"forms": 6, "paths": 2, "further_tops_looked_at": 4}}, "forms": [{"form": "A", "Li": {"neighbours_A": {"Mo": [2.73, 2.73, 2.73, 2.76, 2.76, 2.76, 2.84, 3.05, 3.05, 3.06, 3.17, 3.17, 3.17]}, "next_atom_beyond_those_A": 4.34, "Voronoi_volume_A3": 17.5, "from_the_nearest_Mo_site_A": 0.11, "Bader_charge_e": 0.83}, "emptiest_Mo_site_before_it_was_emptied": {"neighbours_A": {"Mo": [2.73, 2.73, 2.73, 2.73, 2.73, 2.73, 2.73, 2.73, 3.15, 3.15, 3.15, 3.15, 3.15, 3.15]}, "next_atom_beyond_those_A": 4.46, "Voronoi_volume_A3": 15.6}, "nearest_atom_to_that_site_now_A": 2.62, "Li_to_that_A": 2.62, "over_the_lowest_form_eV": {"r²SCAN": 0.0}}, {"form": "B", "Li": {"neighbours_A": {"Mo": [2.74, 2.74, 2.75, 2.75, 2.75, 2.75, 2.75, 2.76, 3.1, 3.11, 3.11, 3.11, 3.11, 3.11]}, "next_atom_beyond_those_A": 4.45, "Voronoi_volume_A3": 15.7, "from_the_nearest_Mo_site_A": 0.0, "Bader_charge_e": 0.83}, "emptiest_Mo_site_before_it_was_emptied": {"neighbours_A": {"Mo": [2.73, 2.73, 2.73, 2.73, 2.73, 2.73, 2.73, 2.73, 3.15, 3.15, 3.15, 3.15, 3.15, 3.15]}, "next_atom_beyond_those_A": 4.46, "Voronoi_volume_A3": 15.6}, "nearest_atom_to_that_site_now_A": 2.7, "Li_to_that_A": 5.22, "over_the_lowest_form_eV": {"r²SCAN": 0.02}}, {"form": "C", "Li": {"neighbours_A": {"Mo": [2.74, 2.74, 2.74, 2.75, 2.75, 2.75, 2.75, 2.75, 3.11, 3.11, 3.11, 3.11, 3.11, 3.11]}, "next_atom_beyond_those_A": 4.45, "Voronoi_volume_A3": 15.7, "from_the_nearest_Mo_site_A": 0.0, "Bader_charge_e": 0.83}, "emptiest_Mo_site_before_it_was_emptied": {"neighbours_A": {"Mo": [2.73, 2.73, 2.73, 2.73, 2.73, 2.73, 2.73, 2.73, 3.15, 3.15, 3.15, 3.15, 3.15, 3.15]}, "next_atom_beyond_those_A": 4.46, "Voronoi_volume_A3": 15.6}, "nearest_atom_to_that_site_now_A": 2.71, "Li_to_that_A": 7.05, "over_the_lowest_form_eV": {"r²SCAN": 0.05}}, {"form": "D", "Li": {"neighbours_A": {"Mo": [2.75, 2.75, 2.75, 2.75, 2.75, 2.75, 2.75, 2.75, 3.1, 3.1, 3.11, 3.11, 3.11, 3.11]}, "next_atom_beyond_those_A": 4.45, "Voronoi_volume_A3": 15.7, "from_the_nearest_Mo_site_A": 0.0, "Bader_charge_e": 0.83}, "emptiest_Mo_site_before_it_was_emptied": {"neighbours_A": {"Mo": [2.73, 2.73, 2.73, 2.73, 2.73, 2.73, 2.73, 2.73, 3.15, 3.15, 3.15, 3.15, 3.15, 3.15]}, "next_atom_beyond_those_A": 4.46, "Voronoi_volume_A3": 15.6}, "nearest_atom_to_that_site_now_A": 2.69, "Li_to_that_A": 4.45, "over_the_lowest_form_eV": {"r²SCAN": 0.09}}], "lowest_form_over_the_lowest_state_of_Li_here_eV": {"r²SCAN": 3.05, "PBEsol": 3.0, "RPBE": 2.77}, "main_hops": [{"hop": 1, "between_forms": ["A", "A"], "atoms_that_move_A": [["Li", 2.52]], "Li_at_the_top": {"neighbours_A": {"Mo": [2.66, 2.66, 2.66, 2.66, 2.66, 2.66]}, "next_atom_beyond_those_A": 3.38, "Voronoi_volume_A3": 19.3, "Bader_charge_e": 0.83}, "top_over_its_two_ends_eV": {"r²SCAN": [0.5, 0.5]}, "top_over_the_lowest_form_eV": {"r²SCAN": 0.5}}, {"hop": 2, "between_forms": ["A", "D"], "atoms_that_move_A": [["Mo", 2.67]], "Mo_at_the_top": {"neighbours_A": {"Mo": [2.64, 2.66, 2.66, 2.67, 2.68, 2.7]}, "next_atom_beyond_those_A": 3.28, "Voronoi_volume_A3": 19.2, "Bader_charge_e": 0.09}, "top_over_its_two_ends_eV": {"r²SCAN": [1.35, 1.25]}, "top_over_the_lowest_form_eV": {"r²SCAN": 1.35}}], "lowest_route_in_any_direction": {"hops_in_a_repeat": 7, "repeat_A": 2.74, "highest_hop": 2, "migration_barrier_eV": {"r²SCAN": 1.35, "PBEsol": 1.26, "RPBE": 1.19}}}, {"defect": "Li as an interstitial, or on a site beside an interstitial Mo atom", "searched": {"PET-MAD": {"starts": 59, "forms": 6, "paths": 396}, "r²SCAN": {"forms": 1, "paths": 2, "further_tops_looked_at": 49}}, "forms": [{"form": "A", "Li": {"neighbours_A": {"Mo": [2.03, 2.03, 2.31, 2.31, 2.32, 2.32]}, "next_atom_beyond_those_A": 3.51, "Voronoi_volume_A3": 10.8, "from_the_nearest_Mo_site_A": 1.57, "Bader_charge_e": 0.73}, "over_the_lowest_form_eV": {"r²SCAN": 0.0}}], "lowest_form_over_the_lowest_state_of_Li_here_eV": {"r²SCAN": 4.47, "PBEsol": 4.54, "RPBE": 4.44}, "main_hops": [{"hop": 1, "between_forms": ["A", "A"], "atoms_that_move_A": [["Li", 2.73]], "Li_at_the_top": {"neighbours_A": {"Mo": [1.97, 2.01, 2.25, 2.38, 2.44]}, "next_atom_beyond_those_A": 2.89, "Voronoi_volume_A3": 11.5, "Bader_charge_e": 0.74}, "top_over_its_two_ends_eV": {"r²SCAN": [0.15, 0.15]}, "top_over_the_lowest_form_eV": {"r²SCAN": 0.15}}], "lowest_route_in_any_direction": {"hops_in_a_repeat": 1, "repeat_A": 2.74, "highest_hop": 1, "migration_barrier_eV": {"r²SCAN": 0.15, "PBEsol": 0.17, "RPBE": 0.14}}}], "at_the_boundary": [{"defect": "Li on a site", "searched": {"PET-MAD": {"starts": 28, "forms": 12}, "r²SCAN": {"forms": 2}}, "forms": [{"form": "A", "Li": {"height_A": 0.07, "neighbours_A": {"Mo": [2.74, 2.91, 2.96, 3.03, 3.03, 3.07, 3.07, 3.07, 3.07, 3.14, 3.22, 3.34, 3.34, 3.41, 3.41, 3.58, 3.62]}, "next_atom_beyond_those_A": 4.46, "Voronoi_volume_A3": 19.8, "from_the_nearest_Mo_site_A": 0.24, "Bader_charge_e": 0.85}, "over_the_lowest_form_eV": {"r²SCAN": 0.0}}], "lowest_form_over_the_lowest_state_of_Li_here_eV": {"r²SCAN": 0.0, "PBEsol": 0.0, "RPBE": 0.0}}, {"defect": "Li in place of Mo, with one Mo vacancy", "searched": {"PET-MAD": {"starts": 284, "forms": 264, "paths": 367}, "r²SCAN": {"forms": 20, "paths": 12, "further_tops_looked_at": 16}}, "forms": [{"form": "A", "Li": {"height_A": 0.1, "neighbours_A": {"Mo": [3.04, 3.05, 3.05, 3.07, 3.09, 3.09, 3.11, 3.13, 3.13, 3.16, 3.22, 3.22, 3.26, 3.26, 3.64, 3.66]}, "next_atom_beyond_those_A": 4.28, "Voronoi_volume_A3": 21.3, "from_the_nearest_Mo_site_A": 0.24, "Bader_charge_e": 0.86}, "emptiest_Mo_site_before_it_was_emptied": {"height_A": 0.08, "neighbours_A": {"Mo": [2.55, 2.6, 2.64, 2.67, 2.67, 2.67, 2.67, 2.96, 2.97, 3.07, 3.07]}, "next_atom_beyond_those_A": 4.21, "Voronoi_volume_A3": 15.1}, "nearest_atom_to_that_site_now_A": 2.17, "Li_to_that_A": 2.5, "over_the_lowest_form_eV": {"r²SCAN": 0.0}}, {"form": "B", "Li": {"height_A": 1.53, "neighbours_A": {"Mo": [2.32, 2.47, 2.49, 2.55, 2.59, 2.72, 2.73, 2.84, 2.87]}, "next_atom_beyond_those_A": 3.23, "Voronoi_volume_A3": 14.1, "from_the_nearest_Mo_site_A": 0.73, "Bader_charge_e": 0.79}, "emptiest_Mo_site_before_it_was_emptied": {"height_A": 1.47, "neighbours_A": {"Mo": [2.63, 2.64, 2.67, 2.67, 2.68, 2.68, 2.73, 2.85, 3.07, 3.17, 3.17, 3.29, 3.29]}, "next_atom_beyond_those_A": 4.32, "Voronoi_volume_A3": 15.7}, "nearest_atom_to_that_site_now_A": 1.63, "Li_to_that_A": 4.57, "host_atoms_well_off_their_sites": 2, "over_the_lowest_form_eV": {"r²SCAN": 0.44}}, {"form": "C", "Li": {"height_A": 1.46, "neighbours_A": {"Mo": [2.57, 2.58, 2.6, 2.66, 2.67, 2.75, 2.87, 2.94, 2.97, 3.14]}, "next_atom_beyond_those_A": 3.32, "Voronoi_volume_A3": 16.2, "from_the_nearest_Mo_site_A": 0.08, "Bader_charge_e": 0.81}, "emptiest_Mo_site_before_it_was_emptied": {"height_A": 0.08, "neighbours_A": {"Mo": [2.55, 2.6, 2.64, 2.67, 2.67, 2.67, 2.67, 2.96, 2.97, 3.07, 3.07]}, "next_atom_beyond_those_A": 4.21, "Voronoi_volume_A3": 15.1}, "nearest_atom_to_that_site_now_A": 2.22, "Li_to_that_A": 2.6, "over_the_lowest_form_eV": {"r²SCAN": 0.55}}, {"form": "D", "Li": {"height_A": 2.13, "neighbours_A": {"Mo": [2.49, 2.6, 2.63, 2.66, 2.75, 2.89, 2.95, 3.03, 3.08, 3.17]}, "next_atom_beyond_those_A": 3.19, "Voronoi_volume_A3": 16.7, "from_the_nearest_Mo_site_A": 0.11, "Bader_charge_e": 0.82}, "emptiest_Mo_site_before_it_was_emptied": {"height_A": 1.47, "neighbours_A": {"Mo": [2.63, 2.64, 2.67, 2.67, 2.68, 2.68, 2.73, 2.85, 3.07, 3.17, 3.17, 3.29, 3.29]}, "next_atom_beyond_those_A": 4.32, "Voronoi_volume_A3": 15.7}, "nearest_atom_to_that_site_now_A": 1.58, "Li_to_that_A": 3.25, "host_atoms_well_off_their_sites": 1, "over_the_lowest_form_eV": {"r²SCAN": 0.64}}, {"form": "E", "Li": {"height_A": 0.18, "neighbours_A": {"Mo": [2.53, 2.53, 2.54, 2.61, 2.62, 2.71, 2.72, 2.86, 3.01, 3.08]}, "next_atom_beyond_those_A": 3.84, "Voronoi_volume_A3": 15.5, "from_the_nearest_Mo_site_A": 0.2, "Bader_charge_e": 0.8}, "emptiest_Mo_site_before_it_was_emptied": {"height_A": 1.47, "neighbours_A": {"Mo": [2.63, 2.64, 2.67, 2.67, 2.68, 2.68, 2.73, 2.85, 3.07, 3.17, 3.17, 3.29, 3.29]}, "next_atom_beyond_those_A": 4.32, "Voronoi_volume_A3": 15.7}, "nearest_atom_to_that_site_now_A": 2.35, "Li_to_that_A": 2.56, "over_the_lowest_form_eV": {"r²SCAN": 0.71}}, {"form": "F", "Li": {"height_A": 2.05, "neighbours_A": {"Mo": [2.61, 2.69, 2.7, 2.8, 2.8, 2.83, 3.04, 3.04, 3.13, 3.13, 3.16, 3.17, 3.17]}, "next_atom_beyond_those_A": 3.95, "Voronoi_volume_A3": 17.3, "from_the_nearest_Mo_site_A": 0.06, "Bader_charge_e": 0.83}, "emptiest_Mo_site_before_it_was_emptied": {"height_A": 1.47, "neighbours_A": {"Mo": [2.63, 2.64, 2.67, 2.67, 2.68, 2.68, 2.73, 2.85, 3.07, 3.17, 3.17, 3.29, 3.29]}, "next_atom_beyond_those_A": 4.32, "Voronoi_volume_A3": 15.7}, "nearest_atom_to_that_site_now_A": 1.81, "Li_to_that_A": 5.15, "host_atoms_well_off_their_sites": 1, "over_the_lowest_form_eV": {"r²SCAN": 0.74}}, {"form": "G", "Li": {"height_A": 2.08, "neighbours_A": {"Mo": [2.55, 2.65, 2.7, 2.75, 2.77, 2.88, 3.01, 3.02, 3.13, 3.15, 3.2, 3.21, 3.24]}, "next_atom_beyond_those_A": 3.97, "Voronoi_volume_A3": 17.1, "from_the_nearest_Mo_site_A": 0.08, "Bader_charge_e": 0.83}, "emptiest_Mo_site_before_it_was_emptied": {"height_A": 0.08, "neighbours_A": {"Mo": [2.55, 2.6, 2.64, 2.67, 2.67, 2.67, 2.67, 2.96, 2.97, 3.07, 3.07]}, "next_atom_beyond_those_A": 4.21, "Voronoi_volume_A3": 15.1}, "nearest_atom_to_that_site_now_A": 2.16, "Li_to_that_A": 4.24, "over_the_lowest_form_eV": {"r²SCAN": 0.75}}, {"form": "H", "Li": {"height_A": 1.57, "neighbours_A": {"Mo": [2.45, 2.45, 2.57, 2.59, 2.6, 2.6, 2.83, 3.02]}, "next_atom_beyond_those_A": 3.11, "Voronoi_volume_A3": 14.5, "from_the_nearest_Mo_site_A": 0.13, "Bader_charge_e": 0.81}, "emptiest_Mo_site_before_it_was_emptied": {"height_A": 1.26, "neighbours_A": {"Mo": [2.64, 2.64, 2.67, 2.67, 2.67, 2.67, 2.73, 3.07, 3.14, 3.19, 3.19, 3.38, 3.38]}, "next_atom_beyond_those_A": 4.15, "Voronoi_volume_A3": 16.3}, "nearest_atom_to_that_site_now_A": 1.52, "Li_to_that_A": 2.83, "host_atoms_well_off_their_sites": 1, "over_the_lowest_form_eV": {"r²SCAN": 1.01}}], "lowest_form_over_the_lowest_state_of_Li_here_eV": {"r²SCAN": 1.47, "PBEsol": 1.47, "RPBE": 1.38}, "main_hops": [{"hop": 1, "between_forms": ["C", "E"], "atoms_that_move_A": [["Li", 2.49]], "Li_at_the_top": {"height_A": 0.77, "neighbours_A": {"Mo": [2.4, 2.47, 2.54, 2.74, 2.75]}, "next_atom_beyond_those_A": 3.05, "Voronoi_volume_A3": 17.3, "Bader_charge_e": 0.82}, "top_over_its_two_ends_eV": {"r²SCAN": [0.5, 0.35]}, "top_over_the_lowest_form_eV": {"r²SCAN": 1.06}}, {"hop": 2, "between_forms": ["one that isn't listed", "one that isn't listed"], "atoms_that_move_A": [["Mo", 2.27], ["Mo", 1.04]], "Mo_at_the_top": {"height_A": 0.87, "neighbours_A": {"Mo": [2.39, 2.48, 2.59, 2.68, 2.86, 3.02]}, "next_atom_beyond_those_A": 3.05, "Voronoi_volume_A3": 17.5, "Bader_charge_e": -0.1}, "top_over_the_lowest_form_eV": {"r²SCAN": 1.38}}, {"hop": 3, "between_forms": ["H", "C"], "atoms_that_move_A": [["Mo", 2.04], ["Mo", 1.25]], "Mo_at_the_top": {"height_A": 0.47, "neighbours_A": {"Li": [2.38], "Mo": [2.49, 2.54]}, "next_atom_beyond_those_A": 2.8, "Voronoi_volume_A3": 17.8, "Bader_charge_e": -0.12}, "top_over_its_two_ends_eV": {"r²SCAN": [0.39, 0.85]}, "top_over_the_lowest_form_eV": {"r²SCAN": 1.4}}, {"hop": 4, "between_forms": ["B", "D"], "atoms_that_move_A": [["Li", 2.79], ["Mo", 1.6]], "Li_at_the_top": {"height_A": 2.09, "neighbours_A": {"Mo": [2.22, 2.35, 2.43, 2.57]}, "next_atom_beyond_those_A": 2.84, "Voronoi_volume_A3": 15.7, "Bader_charge_e": 0.8}, "top_over_its_two_ends_eV": {"r²SCAN": [1.11, 0.92]}, "top_over_the_lowest_form_eV": {"r²SCAN": 1.56}}, {"hop": 5, "between_forms": ["D", "one that isn't listed"], "atoms_that_move_A": [["Mo", 2.34], ["Mo", 1.24]], "Mo_at_the_top": {"height_A": 0.88, "neighbours_A": {"Mo": [2.41, 2.47, 2.57, 2.76, 2.8, 3.02]}, "next_atom_beyond_those_A": 3.06, "Voronoi_volume_A3": 17.6, "Bader_charge_e": -0.13}, "top_over_the_lowest_form_eV": {"r²SCAN": 1.56}}, {"hop": 6, "between_forms": ["G", "F"], "atoms_that_move_A": [["Mo", 2.29], ["Mo", 1.1]], "Mo_at_the_top": {"height_A": 0.82, "neighbours_A": {"Mo": [2.39, 2.46, 2.67, 2.67, 2.87, 2.96]}, "next_atom_beyond_those_A": 3.19, "Voronoi_volume_A3": 17.7, "Bader_charge_e": -0.12}, "top_over_its_two_ends_eV": {"r²SCAN": [0.91, 0.92]}, "top_over_the_lowest_form_eV": {"r²SCAN": 1.66}}], "lowest_route_along_[1-10]": {"hops_in_a_repeat": 10, "repeat_A": {"[1-10]": 4.46, "[22-1]": 0.0}, "highest_hop": 3, "migration_barrier_eV": {"r²SCAN": 1.4, "PBEsol": 1.25, "RPBE": 1.38}}, "lowest_route_along_[22-1]": {"hops_in_a_repeat": 12, "repeat_A": {"[1-10]": 2.23, "[22-1]": 4.73}, "highest_hop": 6, "migration_barrier_eV": {"r²SCAN": 1.66, "PBEsol": 1.52, "RPBE": 1.54}}}, {"defect": "Li as an interstitial, or on a site beside an interstitial Mo atom", "searched": {"PET-MAD": {"starts": 183, "forms": 76, "paths": 905}, "r²SCAN": {"forms": 10, "paths": 5, "further_tops_looked_at": 63}}, "forms": [{"form": "A", "Li": {"height_A": 0.08, "neighbours_A": {"Mo": [2.38, 2.41, 2.42, 2.42, 2.43, 2.49, 2.77, 2.85]}, "next_atom_beyond_those_A": 3.41, "Voronoi_volume_A3": 13.6, "from_the_nearest_Mo_site_A": 1.71, "Bader_charge_e": 0.78}, "over_the_lowest_form_eV": {"r²SCAN": 0.0}}, {"form": "B", "Li": {"height_A": 0.2, "neighbours_A": {"Mo": [2.29, 2.32, 2.33, 2.44, 2.48, 2.48, 2.49]}, "next_atom_beyond_those_A": 3.09, "Voronoi_volume_A3": 12.6, "from_the_nearest_Mo_site_A": 2.07, "Bader_charge_e": 0.77}, "over_the_lowest_form_eV": {"r²SCAN": 0.02}}, {"form": "C", "Li": {"height_A": 0.11, "neighbours_A": {"Mo": [2.4, 2.4, 2.42, 2.42, 2.43, 2.49, 2.77, 2.85]}, "next_atom_beyond_those_A": 3.43, "Voronoi_volume_A3": 13.6, "from_the_nearest_Mo_site_A": 1.71, "Bader_charge_e": 0.78}, "over_the_lowest_form_eV": {"r²SCAN": 0.02}}, {"form": "D", "Li": {"height_A": 1.17, "neighbours_A": {"Mo": [2.17, 2.41, 2.47, 2.48, 2.49, 2.51]}, "next_atom_beyond_those_A": 3.1, "Voronoi_volume_A3": 13.7, "from_the_nearest_Mo_site_A": 1.5, "Bader_charge_e": 0.78}, "over_the_lowest_form_eV": {"r²SCAN": 0.03}}, {"form": "E", "Li": {"height_A": 1.39, "neighbours_A": {"Mo": [2.17, 2.39, 2.47, 2.47, 2.49, 2.55]}, "next_atom_beyond_those_A": 3.03, "Voronoi_volume_A3": 13.6, "from_the_nearest_Mo_site_A": 1.09, "Bader_charge_e": 0.78}, "host_atoms_well_off_their_sites": 1, "over_the_lowest_form_eV": {"r²SCAN": 0.07}}, {"form": "F", "Li": {"height_A": 0.1, "neighbours_A": {"Mo": [2.5, 2.53, 2.56, 2.6, 2.65, 2.7, 2.73, 2.74, 2.85, 2.89, 2.99]}, "next_atom_beyond_those_A": 4.08, "Voronoi_volume_A3": 14.1, "from_the_nearest_Mo_site_A": 0.21, "Bader_charge_e": 0.8}, "Mo_atom_farthest_off_a_site": {"height_A": 0.13, "neighbours_A": {"Mo": [2.33, 2.37, 2.58, 2.72, 2.89, 2.91], "Li": [2.5]}, "next_atom_beyond_those_A": 3.04, "Voronoi_volume_A3": 15.3, "from_the_nearest_Mo_site_A": 1.28}, "Li_to_that_A": 2.5, "host_atoms_well_off_their_sites": 2, "over_the_lowest_form_eV": {"r²SCAN": 0.88}}], "lowest_form_over_the_lowest_state_of_Li_here_eV": {"r²SCAN": 0.91, "PBEsol": 0.82, "RPBE": 0.91}, "main_hops": [{"hop": 1, "between_forms": ["B", "E"], "atoms_that_move_A": [["Li", 2.58]], "Li_at_the_top": {"height_A": 0.93, "neighbours_A": {"Mo": [2.15, 2.23]}, "next_atom_beyond_those_A": 2.55, "Voronoi_volume_A3": 14.4, "Bader_charge_e": 0.79}, "top_over_its_two_ends_eV": {"r²SCAN": [0.43, 0.38]}, "top_over_the_lowest_form_eV": {"r²SCAN": 0.45}}, {"hop": 2, "between_forms": ["D", "F"], "atoms_that_move_A": [["Li", 3.22], ["Mo", 2.26], ["Mo", 1.1]], "Li_at_the_top": {"height_A": 0.76, "neighbours_A": {"Mo": [2.38, 2.42, 2.45, 2.68, 2.75, 2.79]}, "next_atom_beyond_those_A": 3.0, "Voronoi_volume_A3": 16.6, "Bader_charge_e": 0.81}, "top_over_its_two_ends_eV": {"r²SCAN": [3.29, 2.45]}, "top_over_the_lowest_form_eV": {"r²SCAN": 3.32}}], "lowest_route_along_[1-10]": {"hops_in_a_repeat": 2, "repeat_A": {"[1-10]": 4.46, "[22-1]": 0.0}, "highest_hop": 1, "migration_barrier_eV": {"r²SCAN": 0.45, "PBEsol": 0.49, "RPBE": 0.46}}, "lowest_route_along_[22-1]": {"hops_in_a_repeat": 2, "repeat_A": {"[1-10]": 2.23, "[22-1]": 4.73}, "highest_hop": 2}}], "result": {"in the perfect crystal": {"carried_in_r²SCAN_by": "Li in place of Mo, with one Mo vacancy", "activation_energy_eV": {"r²SCAN": 4.4, "PBEsol": 4.25, "RPBE": 3.96}}, "along [1-10]": {"carried_in_r²SCAN_by": "Li as an interstitial, or on a site beside an interstitial Mo atom", "activation_energy_eV": {"r²SCAN": 1.37, "PBEsol": 1.31, "RPBE": 1.37}}, "along [22-1]": {"carried_in_r²SCAN_by": "Li in place of Mo, with one Mo vacancy", "activation_energy_eV": {"r²SCAN": 3.13, "PBEsol": 2.99, "RPBE": 2.93}}, "segregation_energy_eV_negative_if_bound": {"r²SCAN": -0.72, "PBEsol": -0.57, "RPBE": -0.62}, "easiest_top_over_the_lowest_state_in_the_perfect_crystal_eV": {"r²SCAN": 0.65, "PBEsol": 0.74, "RPBE": 0.75}, "easiest_direction_less_the_perfect_crystal_eV": {"r²SCAN": -3.03, "PBEsol": -2.95, "RPBE": -2.59}, "agreement": "The methods agree on the sign. In r²SCAN, PBEsol and RPBE the activation energy is lower along the boundary. They span 0.44 eV, or 15% of the largest.", "with_the_segregation_energy_counted": {"about": "That difference plus the segregation energy is the change in the activation energy of the flux of Li, while it's dilute and in equilibrium with the perfect crystal. A strongly bound one soon fills its sites, and then gains less.", "easiest_direction_less_the_perfect_crystal_eV": {"r²SCAN": -3.75, "PBEsol": -3.51, "RPBE": -3.21}, "agreement": "The methods agree on the sign. In r²SCAN, PBEsol and RPBE that flux has a lower activation energy along the boundary. They span 0.54 eV, or 14% of the largest."}, "log10_rates": {"about": "The common logarithm of (kT/h) exp(−E/kT), per second, with that activation energy as E. The prefactor is assumed, and entropies and correlation are left out, so it may be off by a few powers of ten.", "at_100_C": {"easiest direction": {"r²SCAN": -5.6, "PBEsol": -4.8, "RPBE": -5.6, "spread": 0.8}, "perfect crystal": {"r²SCAN": -46.5, "PBEsol": -44.5, "RPBE": -40.6, "spread": 5.9}}, "at_400_C": {"easiest direction": {"r²SCAN": 2.9, "PBEsol": 3.3, "RPBE": 2.9, "spread": 0.4}, "perfect crystal": {"r²SCAN": -19.8, "PBEsol": -18.7, "RPBE": -16.5, "spread": 3.3}}}}, "structures": {"of": "Li as an interstitial, or on a site beside an interstitial Mo atom, at the boundary, relaxed in r²SCAN", "cell_A": [[8.9117, 0.0, 0.0], [0.0, 9.4523, 0.0], [0.0, 0.0, 27.2938]], "boundary_at_z_A": 13.65, "symbols": "Mo Mo Mo Mo Mo Mo Mo Mo Mo Mo Mo Mo Mo Mo Mo Mo Mo Mo Mo Mo Mo Mo Mo Mo Mo Mo Mo Mo Mo Mo Mo Mo Mo Mo Mo Mo Mo Mo Mo Mo Mo Mo Mo Mo Mo Mo Mo Mo Mo Mo Mo Mo Mo Mo Mo Mo Mo Mo Mo Mo Mo Mo Mo Mo Mo Mo Mo Mo Mo Mo Mo Mo Mo Mo Mo Mo Mo Mo Mo Mo Mo Mo Mo Mo Mo Mo Mo Mo Mo Mo Mo Mo Mo Mo Mo Mo Mo Mo Mo Mo Mo Mo Mo Mo Mo Mo Mo Mo Mo Mo Mo Mo Mo Mo Mo Mo Mo Mo Mo Mo Mo Mo Mo Mo Mo Mo Mo Mo Mo Mo Mo Mo Mo Mo Mo Mo Mo Mo Mo Mo Mo Mo Mo Mo Li", "lowest_form_A": [[1.11, 3.7, 0.08], [1.11, 1.07, 0.3], [-1.11, 3.19, 1.47], [3.34, 0.53, 25.36], [-1.11, 3.08, 26.03], [5.57, 3.7, 0.08], [5.57, 1.07, 0.3], [3.34, 3.19, 1.47], [7.8, 0.53, 25.36], [3.34, 3.08, 26.03], [3.34, 8.43, 0.08], [3.34, 5.8, 0.3], [1.11, 7.92, 1.47], [5.57, 5.26, 25.36], [1.11, 7.8, 26.03], [7.8, 8.43, 0.08], [7.8, 5.8, 0.3], [5.57, 7.92, 1.47], [10.03, 5.26, 25.36], [5.57, 7.8, 26.03], [3.34, 0.62, 2.08], [1.12, 2.66, 2.85], [1.12, 0.06, 3.55], [3.34, 2.13, 4.34], [1.12, 4.25, 5.03], [1.12, 1.62, 5.8], [-1.11, 3.73, 6.51], [3.34, 1.08, 7.3], [1.12, 3.2, 7.99], [1.12, 0.56, 8.75], [-1.12, 2.68, 9.46], [3.35, 0.02, 10.26], [1.12, 2.14, 10.95], [-1.07, 4.22, 11.56], [1.11, 1.0, 13.72], [1.15, 3.61, 13.94], [3.34, 1.53, 15.13], [-1.07, 4.15, 15.92], [1.12, 2.05, 16.54], [1.11, 4.68, 17.26], [-1.11, 2.59, 18.04], [1.12, 0.47, 18.72], [1.12, 3.1, 19.49], [3.35, 0.99, 20.2], [-1.11, 3.63, 21.0], [1.12, 1.52, 21.69], [1.12, 4.14, 22.45], [3.34, 2.02, 23.16], [-1.11, 4.68, 23.95], [1.12, 2.56, 24.66], [7.8, 0.62, 2.08], [5.57, 2.66, 2.85], [5.57, 0.06, 3.55], [7.8, 2.13, 4.34], [5.57, 4.25, 5.04], [5.57, 1.62, 5.8], [3.34, 3.73, 6.51], [7.8, 1.08, 7.3], [5.57, 3.2, 8.0], [5.57, 0.57, 8.77], [3.34, 2.68, 9.47], [7.8, 0.01, 10.24], [5.57, 2.15, 10.99], [3.28, 4.21, 11.63], [7.84, 1.51, 12.3], [5.61, 1.07, 13.73], [4.84, 3.69, 13.76], [7.84, 1.48, 15.18], [3.28, 4.13, 15.84], [5.58, 2.09, 16.5], [5.56, 4.67, 17.25], [3.34, 2.58, 18.03], [5.57, 0.47, 18.71], [5.57, 3.1, 19.48], [7.8, 0.99, 20.2], [3.34, 3.63, 20.99], [5.57, 1.52, 21.69], [5.57, 4.14, 22.44], [7.8, 2.02, 23.16], [3.34, 4.68, 23.95], [5.57, 2.56, 24.66], [5.57, 5.35, 2.08], [3.34, 7.38, 2.85], [3.34, 4.78, 3.55], [5.57, 6.85, 4.34], [3.34, 8.98, 5.04], [3.34, 6.35, 5.79], [1.12, 8.46, 6.51], [5.56, 5.81, 7.3], [3.34, 7.92, 8.01], [3.34, 5.3, 8.74], [1.11, 7.42, 9.48], [5.56, 4.76, 10.26], [3.34, 6.88, 10.98], [1.12, 8.89, 11.68], [5.57, 6.36, 12.38], [3.31, 5.78, 13.74], [3.36, 8.42, 13.95], [5.57, 6.26, 15.13], [1.12, 8.82, 15.76], [3.34, 6.79, 16.52], [3.35, 9.39, 17.23], [1.11, 7.32, 18.02], [3.34, 5.21, 18.75], [3.35, 7.83, 19.48], [5.57, 5.72, 20.2], [1.12, 8.36, 20.99], [3.34, 6.25, 21.7], [3.34, 8.87, 22.44], [5.57, 6.75, 23.16], [1.11, 9.41, 23.95], [3.34, 7.28, 24.66], [10.03, 5.35, 2.08], [7.8, 7.38, 2.85], [7.8, 4.78, 3.55], [10.03, 6.85, 4.34], [7.8, 8.98, 5.03], [7.8, 6.35, 5.79], [5.57, 8.45, 6.51], [10.03, 5.81, 7.29], [7.8, 7.92, 8.0], [7.8, 5.3, 8.73], [5.57, 7.42, 9.48], [10.02, 4.77, 10.24], [7.79, 6.89, 10.97], [5.56, 8.91, 11.73], [9.99, 6.36, 12.37], [7.79, 5.74, 13.73], [7.78, 8.34, 13.97], [10.0, 6.28, 15.12], [5.56, 8.82, 15.73], [7.79, 6.8, 16.54], [7.8, 9.38, 17.23], [5.57, 7.32, 18.02], [7.8, 5.21, 18.76], [7.8, 7.83, 19.49], [10.03, 5.72, 20.2], [5.57, 8.36, 20.98], [7.8, 6.25, 21.7], [7.8, 8.87, 22.44], [10.03, 6.75, 23.16], [5.57, 9.41, 23.95], [7.8, 7.28, 24.66], [3.33, 1.6, 12.36], [7.24, 3.31, 13.73]], "top_of_the_easiest_route_A": [[1.11, 3.7, 0.08], [1.11, 1.07, 0.3], [-1.11, 3.19, 1.47], [3.34, 0.53, 25.36], [-1.11, 3.08, 26.03], [5.57, 3.7, 0.08], [5.57, 1.07, 0.3], [3.34, 3.19, 1.47], [7.8, 0.53, 25.36], [3.34, 3.08, 26.03], [3.34, 8.43, 0.08], [3.34, 5.8, 0.3], [1.11, 7.92, 1.47], [5.57, 5.26, 25.36], [1.11, 7.8, 26.03], [7.8, 8.43, 0.08], [7.8, 5.8, 0.3], [5.57, 7.92, 1.47], [10.03, 5.26, 25.36], [5.57, 7.8, 26.03], [3.33, 0.62, 2.08], [1.1, 2.65, 2.85], [1.09, 0.04, 3.55], [3.31, 2.11, 4.33], [1.07, 4.23, 5.03], [1.06, 1.59, 5.8], [-1.17, 3.7, 6.5], [3.28, 1.05, 7.3], [1.05, 3.16, 7.99], [1.04, 0.52, 8.77], [-1.21, 2.62, 9.44], [3.26, -0.01, 10.27], [1.01, 2.1, 10.93], [-1.31, 4.17, 11.6], [3.26, 1.6, 12.4], [1.13, 1.05, 13.78], [0.52, 3.68, 13.03], [-1.03, 4.16, 15.8], [1.21, 2.07, 16.56], [1.2, 4.7, 17.24], [-1.04, 2.64, 18.02], [1.18, 0.5, 18.73], [1.18, 3.13, 19.5], [3.4, 1.01, 20.2], [-1.06, 3.65, 20.99], [1.15, 1.54, 21.7], [1.15, 4.16, 22.45], [3.37, 2.03, 23.16], [-1.1, 4.69, 23.95], [1.13, 2.56, 24.66], [7.78, 0.62, 2.08], [5.55, 2.65, 2.85], [5.54, 0.04, 3.55], [7.76, 2.11, 4.33], [5.53, 4.23, 5.03], [5.52, 1.59, 5.8], [3.28, 3.7, 6.51], [7.74, 1.05, 7.28], [5.49, 3.16, 7.99], [5.49, 0.52, 8.77], [3.25, 2.64, 9.47], [7.71, -0.02, 10.24], [5.46, 2.1, 10.96], [3.24, 4.16, 11.7], [7.7, 1.49, 12.33], [5.56, 1.02, 13.77], [5.53, 3.64, 13.57], [7.86, 1.62, 15.11], [3.62, 4.2, 15.96], [5.69, 2.08, 16.53], [5.68, 4.72, 17.26], [3.43, 2.63, 18.06], [5.64, 0.5, 18.74], [5.64, 3.13, 19.5], [7.86, 1.01, 20.19], [3.39, 3.66, 21.0], [5.61, 1.54, 21.7], [5.6, 4.16, 22.45], [7.83, 2.03, 23.16], [3.36, 4.69, 23.95], [5.58, 2.56, 24.66], [5.56, 5.34, 2.08], [3.32, 7.37, 2.85], [3.31, 4.77, 3.55], [5.53, 6.84, 4.33], [3.3, 8.96, 5.04], [3.29, 6.32, 5.8], [1.06, 8.43, 6.51], [5.5, 5.78, 7.28], [3.27, 7.89, 8.01], [3.27, 5.26, 8.76], [1.04, 7.37, 9.47], [5.44, 4.72, 10.23], [3.25, 6.84, 10.96], [1.04, 8.87, 11.76], [5.49, 6.3, 12.37], [3.35, 5.74, 13.76], [3.29, 8.37, 13.49], [5.63, 6.36, 15.11], [1.17, 8.87, 15.77], [3.42, 6.84, 16.52], [3.42, 9.41, 17.24], [1.19, 7.36, 18.01], [3.41, 5.25, 18.77], [3.4, 7.85, 19.49], [5.63, 5.74, 20.2], [1.16, 8.38, 20.99], [3.38, 6.27, 21.71], [3.38, 8.89, 22.44], [5.6, 6.76, 23.16], [1.13, 9.42, 23.95], [3.36, 7.29, 24.66], [10.01, 5.34, 2.08], [7.78, 7.37, 2.85], [7.77, 4.77, 3.55], [9.99, 6.84, 4.33], [7.76, 8.96, 5.03], [7.75, 6.32, 5.79], [5.51, 8.43, 6.51], [9.96, 5.79, 7.28], [7.73, 7.89, 8.0], [7.72, 5.26, 8.74], [5.48, 7.38, 9.48], [9.94, 4.73, 10.2], [7.71, 6.85, 10.96], [5.47, 8.86, 11.72], [9.95, 6.32, 12.36], [7.77, 5.78, 13.76], [7.76, 8.41, 13.49], [10.09, 6.3, 15.12], [5.64, 8.88, 15.8], [7.88, 6.83, 16.51], [7.87, 9.42, 17.22], [5.64, 7.36, 18.02], [7.88, 5.24, 18.74], [7.86, 7.86, 19.48], [10.08, 5.74, 20.19], [5.62, 8.38, 20.99], [7.84, 6.27, 21.7], [7.83, 8.88, 22.44], [10.05, 6.76, 23.16], [5.59, 9.42, 23.95], [7.81, 7.29, 24.66], [3.45, 1.51, 15.19], [2.01, 3.52, 14.57]]}, "run_times": ["search for forms and paths on the learned potential PET-MAD, 39 runs (127 to 145 atoms): 1 to 4,177 s each on 8 vCPUs (AMD EPYC 9755).", "search for forms and paths on the learned potential PET-MAD, 2 runs (143 to 145 atoms): 3,385 to 9,669 s each on 16 vCPUs (AMD EPYC 9755).", "force constants on the learned potential PET-MAD, from which DFT's optimiser starts, 19 runs (143 to 145 atoms): 42 to 267 s each on 8 vCPUs (AMD EPYC 9755).", "r²SCAN relaxations of forms, paths and saddles in the DFT code, 29 runs (143 to 145 atoms): 12 to 301 s each on one H100.", "r²SCAN single point, with a search for lower electronic states, in the DFT code, 32 runs (127 to 145 atoms): 32 to 62 s each on one H100.", "PBEsol stresses of the perfect crystal, for its lattice, in the DFT code (1 atoms): 5 s on 16 vCPUs (AMD EPYC).", "PBEsol single point, with a search for lower electronic states, in the DFT code, 15 runs (127 to 145 atoms): 21 to 32 s each on one H100.", "RPBE stresses of the perfect crystal, for its lattice, in the DFT code (1 atoms): 4 s on 16 vCPUs (AMD EPYC).", "RPBE single point, with a search for lower electronic states, in the DFT code, 15 runs (127 to 145 atoms): 15 to 46 s each on one H100.", "r²SCAN single point, with a search for lower electronic states, in the DFT code (144 atoms): 53 s on one H200.", "PBEsol single point, with a search for lower electronic states, in the DFT code (144 atoms): 33 s on one H200.", "RPBE single point, with a search for lower electronic states, in the DFT code (144 atoms): 27 s on one H200.", "r²SCAN relaxations of forms, paths and saddles in the DFT code, 39 runs (127 to 129 atoms): 304 to 3,798 s each on 8 vCPUs (AMD EPYC 9755).", "r²SCAN single point, with a search for lower electronic states, in the DFT code (128 atoms): 265 s on 16 vCPUs (AMD EPYC).", "PBEsol single point, with a search for lower electronic states, in the DFT code (128 atoms): 143 s on 16 vCPUs (AMD EPYC).", "RPBE single point, with a search for lower electronic states, in the DFT code (128 atoms): 108 s on 16 vCPUs (AMD EPYC)."]}